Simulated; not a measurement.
{"formula": "Sr2Mg17", "space_group": "P6_3/mmc", "property": "surface energy and work function", "of": {"face": "(0 0 0 1)", "terminations": ["3 Mg, with 3 Mg at 0.21 Å and 3 Mg at 0.41 Å beneath it as cut", "Mg, with Sr2Mg6 at 1.52 Å beneath it as cut"]}, "method": {"name": "r²SCAN on a slab", "program": "dft", "known_error": "In our r²SCAN tests, work functions were 0.2 eV too low on average and up to 0.7 (37 faces of 16 crystals), and five elements' mean surface energies within 21% of measurement; compounds' are untested."}, "notes": ["The surface stress is rough: in our test on one face of a metal, it went from 0.8 to 1.9 N/m with the mesh and the thickness.", "The cut breaks 25.2 Mg–Mg (3.04 to 3.30 Å) and 14.7 Sr–Mg (3.63 to 4.09 Å) bonds per nm², for the two new faces together.", "The slab's two sides differ, so its energy and stress are their means, and any pair of numbers is in the order of the terminations.", "The slab is bare and stoichiometric. A learned potential (PET-OMat) chose its cut and starting positions, from which r²SCAN relaxed it, with its middle held. A reconstruction may have been missed, and no other thickness was tried."], "structure": {"cell": {"a": 10.482, "c": 10.283}, "sites": [["Sr", "2b", 0, 0, 0.25], ["Sr", "2c", "1/3", "2/3", 0.25], ["Mg", "4f", "1/3", "2/3", 0.6026], ["Mg", "6g", 0.5, 0, 0], ["Mg", "12j", 0.3683, 0.0389, 0.25], ["Mg", "12k", 0.1656, 0.3312, 0.0201]], "relaxed_in": "r²SCAN", "starting_structure": "a measured one from the Crystallography Open Database", "slab": {"atoms": 38, "thickness_A": 10.3, "surface_cell": {"a": 10.48, "b": 10.48, "gamma": 120.0}}}, "values": {"mean_surface_energy_J_per_m2": 0.78, "work_function_eV": [3.8, 3.45], "mean_tensile_surface_stress_averaged_over_directions_N_per_m": 0.3, "outer_atoms_move_out_from_slab_middle_A": [{"Mg": -0.11}, {"Mg": -0.18}]}, "ground_state": {"method": "r²SCAN", "program": "dft", "energy_above_hull_meV_per_atom": 0, "magnetic_order": "none"}, "notes_on_the_results": {"notes": ["Another cut of this face gives 0.75 J/m², as the mean of its two sides."]}, "run_times": {"this_property": ["The learned potential PET-OMat, first guess at the structure, which DFT may not use (38 atoms): 11 s on 4 vCPUs (AMD EPYC).", "The learned potential PET-OMat, screening and relaxations of candidate slabs, 4 runs: from 93 s (at most 112 atoms, 1 face) to 5.6 min (at most 200 atoms, 8 faces) on 16 vCPUs (AMD EPYC), summing to 12 min.", "r²SCAN relaxation in a fixed cell, 7 runs (16 k-points, cell with vacuum, 4 steps): from 28 s (38 atoms) to 2.2 min (76 atoms) on 16 vCPUs (AMD EPYC), summing to 10 min.", "r²SCAN single point, 10 runs: from 31 s (38 atoms, 36 k-points, cell with vacuum) to 2.2 min (38 atoms, 360 k-points) on 16 vCPUs (AMD EPYC), summing to 15 min.", "Together these used 10 vCPU-hours.", "These runs were for 7 cuts of its faces together."]}}